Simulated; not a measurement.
{"formula": "MgAg2Ga4", "space_group": "Imm2", "property": "relaxed structure and formation energy", "method": {"name": "r²SCAN", "program": "dft", "known_error": "On alloys and other crystals with few anions or none in our tests, it missed measured formation enthalpies by 0.05 eV per atom and volumes by 1.5% on average. Its competing phases and elements may have used any of our builds. Put on one zero, their energies agreed within 0.13 meV per atom in nine of ten, but about one magnetic run in fifty ended in another state."}, "notes": ["A learned potential took the relaxation's first steps, and DFT finished it. No distortion of lower symmetry was looked for, except any that an order of spins or orbitals brings, so the crystal may be unstable against one.", "The hull is built from a list of measured and predicted phases of these elements, in the same method. Most of those were relaxed by a learned potential and then loosely by DFT, which in a few left the potential's cell as it was.", "In our tests the cohesive energies of 22 transition metals missed by 0.4 eV per atom on average, and a compound carries its elements' errors in proportion.", "The states at the Fermi level are averaged over about 0.1 eV.", "A label such as Ag1 counts that element's sites, in the structure's order.", "The formation energy is relative to hcp Mg, fcc Ag and α-Ga.", "Our list of phases has no other structure of this formula, so none was compared."], "caution": "Some of these results are doubtful; see the notes after them.", "structure": {"cell": {"a": 5.434, "b": 8.695, "c": 5.527}, "sites": [["Mg", "2a", 0, 0, 0], ["Ag", "2b", 0, 0.5, 0.149], ["Ag", "2b", 0, 0.5, 0.6438], ["Ga", "8e", 0.2356, 0.2243, 0.3834]], "relaxed_in": "r²SCAN", "before_relaxation": {"source": "a calculated one from the Alexandria database", "space_group": "Imm2", "cell": {"a": 5.535, "b": 8.722, "c": 5.629}, "sites": [["Mg", "2a", 0, 0, 0], ["Ag", "2b", 0, 0.5, 0.2428], ["Ag", "2b", 0, 0.5, 0.7332], ["Ga", "8e", 0.2333, 0.2181, 0.4863]]}}, "values": {"formation_energy_eV_per_atom": 0.059, "energy_above_hull_meV_per_atom": 133, "cohesive_energy_eV_per_atom": 2.63, "band_gap_eV": 0.0, "states_at_fermi_level_per_eV_per_atom": 0.36, "unenhanced_sommerfeld_coefficient_mJ_per_K2_per_mol_of_atoms": 0.84, "density_g_per_cm3": 6.6, "volume_Å3_per_atom": 18.65, "magnetic_order": "none", "dimensions_of_bonding": 3, "is_polar": true, "nearest_neighbours_Å": {"Ga–Ga": 2.56, "Ag–Ag": 2.73, "Mg–Ag": 2.83}, "neighbours": {"Mg": "4 Ag (2 at 2.83 and 2 at 3.34 Å) and 8 Ga (4 at 2.87 and 4 at 3.15 Å)", "Ag1": "2 Ag at 2.73 and 2.79 Å, 8 Ga (4 at 2.83 and 4 at 3.01 Å) and 2 Mg at 3.34 Å", "Ag2": "2 Ag at 2.73 and 2.79 Å, 8 Ga (4 at 2.76 and 4 at 3.07 Å) and 2 Mg at 2.83 Å [distorted cuboctahedron]", "Ga": "4 Ga (1 at 2.56, 2 at 2.80 and 1 at 2.87 Å), 4 Ag at 2.76 to 3.07 Å and 2 Mg at 2.87 and 3.15 Å"}, "lowest_mixture_of_other_formulas": [{"formula": "Mg2Ga5", "space_group": "I4/mmm", "share_of_atoms": 0.5, "formation_energy_eV_per_atom": -0.137, "structure_is_from": "the Materials Project"}, {"formula": "Ag3Ga", "space_group": "R3", "share_of_atoms": 0.381, "formation_energy_eV_per_atom": -0.014, "structure_is_by_analogy": true}, {"formula": "Ga", "share_of_atoms": 0.119}], "energy_above_that_mixture_meV_per_atom": 133}, "notes_on_the_results": {"notes": ["The crystal's relaxation moved far from the starting structure.", "No moments survive from a start with parallel spins."]}, "run_times": {"relaxation_and_ground_state": ["The learned potential PET-MAD, first guess at the structure, which DFT may not use (7 atoms): 12 s on 4 vCPUs (AMD EPYC).", "r²SCAN single point, 4 runs (7 atoms): from 22 s (245 k-points, light settings) to 45 s (9×9×9 k-mesh) on 4 vCPUs (Intel Xeon), summing to 2.2 min.", "r²SCAN relaxation, 2 runs (7 atoms): 20 s (300 k-points, 19 steps) and 20 s (9×9×9 k-mesh, 6 steps) on 16 vCPUs.", "r²SCAN single point with band energies (7 atoms, 7×7×7 k-mesh, bands at 254 k-points): 25 s on 16 vCPUs (Intel Xeon).", "Together these used 27 vCPU-minutes."]}}